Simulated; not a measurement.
{"formula": "FeGe(OH)6", "space_group": "P-1", "property": "the elastic constants, and the bulk, shear and Young's moduli, in HSE06", "method": {"name": "small strains in HSE06, starting from the crystal as relaxed in HSE06", "program": "dft", "run_in": "HSE06", "as_run": ["The DFT code strained the relaxed crystal in HSE06. Its stresses aren't corrected for its coarse k-mesh, since we make no such correction for a magnetic insulator."], "by_quantity": ["elastic constant C₁₁, elastic constant C₁₂, elastic constant C₁₃, elastic constant C₃₃, elastic constant C₄₄, elastic constant C₆₆: HSE06; in the model cell's axes, which needn't be the real crystal's"], "in_general": "The crystal is relaxed in HSE06, with D3 dispersion if its ground state is in HSE06+D3 or has layers, chains or molecules, and strained slightly along each independent direction, in its magnetic order. Each cell's atoms are relaxed on a coarse k-mesh, and r²SCAN's change of stress on a fine one corrects for that, except in magnetic, correlated or nearly gapless insulators. The moduli are Hill's means at 0 K. The DFT code relaxes the crystal and each strained cell's atoms, and gives the stresses. Our own scripts combine them and fit the constants.", "caveats": ["The real crystal is in P4₂/n, with its H disordered. This is an ordered model of it."]}, "notes": ["The DFT code strained the relaxed crystal in HSE06. Its stresses aren't corrected for its coarse k-mesh, since we make no such correction for a magnetic insulator."], "values": {"bulk_modulus_in_HSE06_in_GPa": 78, "shear_modulus_in_HSE06_in_GPa": 51, "Young's_modulus_in_HSE06_in_GPa": 125}, "structure": {"cell": {"a": 7.468, "b": 7.548, "c": 7.566, "alpha": 90.19, "beta": 90.3, "gamma": 90.12}, "sites": [["Fe", "1a", 0, 0, 0], ["Fe", "1e", 0.5, 0.5, 0], ["Fe", "1f", 0.5, 0, 0.5], ["Fe", "1g", 0, 0.5, 0.5], ["Ge", "1b", 0, 0, 0.5], ["Ge", "1c", 0, 0.5, 0], ["Ge", "1d", 0.5, 0, 0], ["Ge", "1h", 0.5, 0.5, 0.5], ["O", "2i", 0.057, 0.4273, 0.769], ["O", "2i", 0.0714, 0.0713, 0.7302], ["O", "2i", 0.0815, 0.7328, 0.9401], ["O", "2i", 0.0846, 0.7677, 0.55], ["O", "2i", 0.2318, 0.0642, 0.4203], ["O", "2i", 0.2345, 0.4365, 0.0752], ["O", "2i", 0.2661, 0.0803, 0.059], ["O", "2i", 0.2682, 0.4231, 0.4309], ["O", "2i", 0.4151, 0.5524, 0.7313], ["O", "2i", 0.4196, 0.9439, 0.7665], ["O", "2i", 0.4306, 0.77, 0.0698], ["O", "2i", 0.438, 0.732, 0.431], ["H", "2i", 0.0631, 0.2971, 0.7606], ["H", "2i", 0.0923, 0.7371, 0.812], ["H", "2i", 0.1968, 0.035, 0.7407], ["H", "2i", 0.2082, 0.7624, 0.5086], ["H", "2i", 0.2375, 0.0582, 0.2911], ["H", "2i", 0.239, 0.441, 0.2051], ["H", "2i", 0.2615, 0.2107, 0.0564], ["H", "2i", 0.2633, 0.2937, 0.4382], ["H", "2i", 0.292, 0.51, 0.7347], ["H", "2i", 0.3035, 0.7596, 0.0376], ["H", "2i", 0.4078, 0.8155, 0.7616], ["H", "2i", 0.4357, 0.7365, 0.302]], "relaxed_in": "HSE06", "starting_structure": "one from the Crystallography Open Database (Ross et al., American Mineralogist, 1988), to which we added H by geometry"}, "notes_on_the_results": {"notes": ["Elastic constants in GPa (atoms relaxed under strains of about 1%, x along a and y in the plane of a and b): C₁₁ = 154, C₁₂ = 35.8, C₁₃ = 38.9, C₂₂ = 178, C₂₃ = 29.1, C₃₃ = 167, C₄₄ = 39.9, C₅₅ = 46.7, C₆₆ = 42.7, C₁₄ = 0.0, C₁₅ = −1.8, C₁₆ = −4.8, C₂₄ = 5.9, C₂₅ = −0.3, C₂₆ = 3.4, C₃₄ = −4.8, C₃₅ = 1.8, C₃₆ = 2.6, C₄₅ = 0.5, C₄₆ = 0.1, C₅₆ = −0.8.", "A polycrystal, by Hill's mean: bulk modulus 78.4 GPa, shear modulus 50.7 GPa, Young's modulus 125 GPa, Poisson's ratio 0.23."]}, "run_times": {"this_calculation": ["HSE06 relaxation in a fixed cell for the elastic constants, 13 runs (56 atoms, 16 k-points, spin-polarised): from 5.8 min (4 steps) to 17 min (7 steps) on 16 vCPUs, summing to 2.5 h."]}}